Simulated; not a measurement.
{"material": "amorphous Ho₀.₆Ta₀.₄O₁.₉ on GaN", "family": "amorphous insulators on GaN and silicon carbide", "design": {"channel": "GaN", "host": "Ho", "guest": "Ta", "share": 0.4, "nitrogen": 0}, "what": "one periodic stack of amorphous Ho₀.₆Ta₀.₄O₁.₉ and GaN(0001), with two interfaces", "formula": "Ga120Ho22Ta14H18N120O77", "method": "Quenched from the melt with the learned potential PET-MAD, and partly relaxed in r²SCAN (our DFT code) with the channel's inner planes held. The barriers use this stack's line-up, HSE06 edges for the channel, and dielectric-dependent PBE0 edges for the vibrating glass. The channel is two mirrored halves, whose backs are capped with hydrogen and face each other across a gap.", "check_against_measurements": {"summary": "Barriers for holes were compared with 18 photoemission values from three groups, mostly of simple oxides on GaN. A change of insulator within one group's values was 0.63 eV off, against 1.03 eV for predicting no change, but among the metal oxides alone it was hardly better than predicting no change. Barriers for electrons failed the same check (1.6 eV off, no better than no change), and oxynitrides, the interface's own dipole and the other properties are unchecked.", "properties": {"barrier for holes": {"bar": "missed, with an error in a change of 0.63 eV, where 0.5 was allowed and predicting no change gives 1.03", "least_change_taken_as_resolved": "0.65 eV"}}, "failed": {"barrier for electrons": "an error in a change of 1.63 eV, against a bar of 0.50 and 1.60 for predicting no change"}}, "known_limit": "Against 12 measured cases on GaN and SiC, ten of this method's conduction edges were within about 0.8 eV, as often high as low. MgO's was about 3 eV too low, and that of an oxide of Al and Ti 1.5 eV too high. So a change in the barrier for electrons between insulators was no better than predicting none. Where our DFT code holds a lanthanide's 4f shell in the core, it uses pslibrary's PAW files with an added f projector. That projector was set by agreement with VASP, so a repeat in VASP isn't wholly independent.", "caveats": ["The learned potential treated Ho as Y. DFT has Ho with its 4f shell in the core, so the edges leave out any 4f levels.", "By our own rule, a cell is partly crystallised if its cations' strongest Bragg peak is over half a perfect crystal's. Glassy ones have 0.15 to 0.4 of it, and some lie between.", "The hybrid's gaps of these glasses can miss those of real films by about 2 eV either way. Silica's is 9.9 eV against a measured 8.9 (Afanas'ev and Stesmans, 2000), and MgO's barriers on GaN are 2.3 eV for holes and 0.1 for electrons, against a measured 1.2 and 2.8 (Supardan and colleagues, 2019)."], "quench_ps": 13.8, "partly_crystallised": false, "strongest_bragg_peak_of_the_cations": 0.254, "barriers_ev": {"electrons": 1.867, "holes": 0.941}, "r2scan_gap_at_one_k_point_ev": 2.245, "largest_force_left_ev_angstrom": 0.228, "structure_from_learned_potential": {"lattice_angstrom": [[9.567, 5.524, 0.0], [-9.567, 5.524, 0.0], [0.0, 0.0, 45.963]], "sites_fractional": [["Ga", 0.9913, 0.4983, 0.6122], ["Ga", 0.1585, 0.8325, 0.6115], ["Ga", 0.9931, 0.9984, 0.6097], ["Ga", 0.1642, 0.3341, 0.6108], ["Ga", 0.3278, 0.6654, 0.6115], ["Ga", 0.3285, 0.1634, 0.6098], ["Ga", 0.4934, 0.4988, 0.6098], ["Ga", 0.6595, 0.8336, 0.6099], ["Ga", 0.4969, 0.9974, 0.6106], ["Ga", 0.6551, 0.324, 0.6082], ["Ga", 0.8276, 0.6673, 0.6094], ["Ga", 0.8319, 0.1681, 0.6087], ["N", 0.1595, 0.6656, 0.5983], ["N", 0.328, 0.9968, 0.5973], ["N", 0.1611, 0.1651, 0.597], ["N", 0.3277, 0.5007, 0.5963], ["N", 0.493, 0.8299, 0.596], ["N", 0.4918, 0.3312, 0.5954], ["N", 0.6604, 0.6667, 0.5969], ["N", 0.8279, 0.9982, 0.5958], ["N", 0.6632, 0.1617, 0.5954], ["N", 0.8252, 0.4975, 0.5969], ["N", 0.9945, 0.833, 0.5957], ["N", 0.9992, 0.3367, 0.5967], ["Ga", 0.1658, 0.6665, 0.5549], ["Ga", 0.3326, 0.9993, 0.5544], ["Ga", 0.166, 0.1667, 0.5541], ["Ga", 0.3325, 0.5005, 0.554], ["Ga", 0.4989, 0.8327, 0.554], ["Ga", 0.4988, 0.3332, 0.5535], ["Ga", 0.6658, 0.6668, 0.554], ["Ga", 0.8326, 0.9995, 0.5536], ["Ga", 0.6662, 0.1655, 0.5534], ["Ga", 0.833, 0.4998, 0.5542], ["Ga", 0.9998, 0.8335, 0.5537], ["Ga", 0.0006, 0.3344, 0.5542], ["N", 0.0, 0.5, 0.54], ["N", 0.1667, 0.8333, 0.54], ["N", 0.0, 0.0, 0.54], ["N", 0.1667, 0.3333, 0.54], ["N", 0.3333, 0.6667, 0.54], ["N", 0.3333, 0.1667, 0.54], ["N", 0.5, 0.5, 0.54], ["N", 0.6667, 0.8333, 0.54], ["N", 0.5, 0.0, 0.54], ["N", 0.6667, 0.3333, 0.54], ["N", 0.8333, 0.6667, 0.54], ["N", 0.8333, 0.1667, 0.54], ["Ga", 0.0, 0.5, 0.4974], ["Ga", 0.1667, 0.8333, 0.4974], ["Ga", 0.0, 0.0, 0.4974], ["Ga", 0.1667, 0.3333, 0.4974], ["Ga", 0.3333, 0.6667, 0.4974], ["Ga", 0.3333, 0.1667, 0.4974], ["Ga", 0.5, 0.5, 0.4974], ["Ga", 0.6667, 0.8333, 0.4974], ["Ga", 0.5, 0.0, 0.4974], ["Ga", 0.6667, 0.3333, 0.4974], ["Ga", 0.8333, 0.6667, 0.4974], ["Ga", 0.8333, 0.1667, 0.4974], ["N", 0.1667, 0.6667, 0.4835], ["N", 0.3333, 1.0, 0.4835], ["N", 0.1667, 0.1667, 0.4835], ["N", 0.3333, 0.5, 0.4835], ["N", 0.5, 0.8333, 0.4835], ["N", 0.5, 0.3333, 0.4835], ["N", 0.6667, 0.6667, 0.4835], ["N", 0.8333, 1.0, 0.4835], ["N", 0.6667, 0.1667, 0.4835], ["N", 0.8333, 0.5, 0.4835], ["N", 0.0, 0.8333, 0.4835], ["N", 1.0, 0.3333, 0.4835], ["Ga", 0.1667, 0.6667, 0.4409], ["Ga", 0.3333, 1.0, 0.4409], ["Ga", 0.1667, 0.1667, 0.4409], ["Ga", 0.3333, 0.5, 0.4409], ["Ga", 0.5, 0.8333, 0.4409], ["Ga", 0.5, 0.3333, 0.4409], ["Ga", 0.6667, 0.6667, 0.4409], ["Ga", 0.8333, 1.0, 0.4409], ["Ga", 0.6667, 0.1667, 0.4409], ["Ga", 0.8333, 0.5, 0.4409], ["Ga", 0.0, 0.8333, 0.4409], ["Ga", 1.0, 0.3333, 0.4409], ["N", 0.0, 0.5, 0.427], ["N", 0.1667, 0.8333, 0.427], ["N", 0.0, 0.0, 0.427], ["N", 0.1667, 0.3333, 0.427], ["N", 0.3333, 0.6667, 0.427], ["N", 0.3333, 0.1667, 0.427], ["N", 0.5, 0.5, 0.427], ["N", 0.6667, 0.8333, 0.427], ["N", 0.5, 0.0, 0.427], ["N", 0.6667, 0.3333, 0.427], ["N", 0.8333, 0.6667, 0.427], ["N", 0.8333, 0.1667, 0.427], ["Ga", 0.0, 0.5, 0.3844], ["Ga", 0.1667, 0.8333, 0.3844], ["Ga", 0.0, 0.0, 0.3844], ["Ga", 0.1667, 0.3333, 0.3844], ["Ga", 0.3333, 0.6667, 0.3844], ["Ga", 0.3333, 0.1667, 0.3844], ["Ga", 0.5, 0.5, 0.3844], ["Ga", 0.6667, 0.8333, 0.3844], ["Ga", 0.5, 0.0, 0.3844], ["Ga", 0.6667, 0.3333, 0.3844], ["Ga", 0.8333, 0.6667, 0.3844], ["Ga", 0.8333, 0.1667, 0.3844], ["N", 0.1667, 0.6667, 0.3705], ["N", 0.3333, 1.0, 0.3705], ["N", 0.1667, 0.1667, 0.3705], ["N", 0.3333, 0.5, 0.3705], ["N", 0.5, 0.8333, 0.3705], ["N", 0.5, 0.3333, 0.3705], ["N", 0.6667, 0.6667, 0.3705], ["N", 0.8333, 1.0, 0.3705], ["N", 0.6667, 0.1667, 0.3705], ["N", 0.8333, 0.5, 0.3705], ["N", 0.0, 0.8333, 0.3705], ["N", 1.0, 0.3333, 0.3705], ["H", 0.3333, 1.0, 0.3483], ["H", 0.1667, 0.1667, 0.3483], ["H", 0.3333, 0.5, 0.3483], ["H", 0.5, 0.8333, 0.3483], ["H", 0.6667, 0.6667, 0.3483], ["H", 0.6667, 0.1667, 0.3483], ["H", 0.8333, 0.5, 0.3483], ["H", 0.0, 0.8333, 0.3483], ["H", 1.0, 0.3333, 0.3483], ["Ga", 0.0047, 0.5053, 0.0018], ["Ga", 0.1703, 0.8423, 0.0007], ["Ga", 0.9999, 0.9998, 0.0], ["Ga", 0.1714, 0.3344, 0.9971], ["Ga", 0.3326, 0.6689, 0.9988], ["Ga", 0.3417, 0.1759, 0.0], ["Ga", 0.5093, 0.5121, 0.9973], ["Ga", 0.6643, 0.8406, 0.0013], ["Ga", 0.4979, 0.0017, 0.9986], ["Ga", 0.6747, 0.3447, 0.9969], ["Ga", 0.84, 0.6697, 0.0044], ["Ga", 0.8355, 0.1702, 0.0067], ["N", 0.1695, 0.6737, 0.014], ["N", 0.3385, 0.0083, 0.0146], ["N", 0.1695, 0.169, 0.0127], ["N", 0.336, 0.502, 0.0123], ["N", 0.4964, 0.8365, 0.0142], ["N", 0.5085, 0.3438, 0.0128], ["N", 0.6727, 0.6761, 0.0143], ["N", 0.8345, 0.0039, 0.0152], ["N", 0.6673, 0.1717, 0.0118], ["N", 0.8369, 0.5003, 0.0155], ["N", 0.005, 0.8394, 0.0156], ["N", 0.0054, 0.3363, 0.0136], ["Ga", 0.168, 0.6685, 0.0564], ["Ga", 0.3341, 0.0014, 0.0565], ["Ga", 0.1675, 0.1673, 0.0557], ["Ga", 0.3342, 0.5002, 0.0553], ["Ga", 0.4988, 0.8335, 0.0564], ["Ga", 0.5016, 0.3354, 0.0555], ["Ga", 0.6663, 0.6671, 0.0566], ["Ga", 0.8335, 0.9989, 0.0576], ["Ga", 0.6645, 0.1674, 0.0563], ["Ga", 0.833, 0.4988, 0.0572], ["Ga", 0.0016, 0.8347, 0.0573], ["Ga", 0.0028, 0.335, 0.057], ["N", 0.0, 0.5, 0.0704], ["N", 0.1667, 0.8333, 0.0704], ["N", 0.0, 0.0, 0.0704], ["N", 0.1667, 0.3333, 0.0704], ["N", 0.3333, 0.6667, 0.0704], ["N", 0.3333, 0.1667, 0.0704], ["N", 0.5, 0.5, 0.0704], ["N", 0.6667, 0.8333, 0.0704], ["N", 0.5, 0.0, 0.0704], ["N", 0.6667, 0.3333, 0.0704], ["N", 0.8333, 0.6667, 0.0704], ["N", 0.8333, 0.1667, 0.0704], ["Ga", 0.0, 0.5, 0.113], ["Ga", 0.1667, 0.8333, 0.113], ["Ga", 0.0, 0.0, 0.113], ["Ga", 0.1667, 0.3333, 0.113], ["Ga", 0.3333, 0.6667, 0.113], ["Ga", 0.3333, 0.1667, 0.113], ["Ga", 0.5, 0.5, 0.113], ["Ga", 0.6667, 0.8333, 0.113], ["Ga", 0.5, 0.0, 0.113], ["Ga", 0.6667, 0.3333, 0.113], ["Ga", 0.8333, 0.6667, 0.113], ["Ga", 0.8333, 0.1667, 0.113], ["N", 0.1667, 0.6667, 0.1269], ["N", 0.3333, 1.0, 0.1269], ["N", 0.1667, 0.1667, 0.1269], ["N", 0.3333, 0.5, 0.1269], ["N", 0.5, 0.8333, 0.1269], ["N", 0.5, 0.3333, 0.1269], ["N", 0.6667, 0.6667, 0.1269], ["N", 0.8333, 1.0, 0.1269], ["N", 0.6667, 0.1667, 0.1269], ["N", 0.8333, 0.5, 0.1269], ["N", 0.0, 0.8333, 0.1269], ["N", 1.0, 0.3333, 0.1269], ["Ga", 0.1667, 0.6667, 0.1695], ["Ga", 0.3333, 1.0, 0.1695], ["Ga", 0.1667, 0.1667, 0.1695], ["Ga", 0.3333, 0.5, 0.1695], ["Ga", 0.5, 0.8333, 0.1695], ["Ga", 0.5, 0.3333, 0.1695], ["Ga", 0.6667, 0.6667, 0.1695], ["Ga", 0.8333, 1.0, 0.1695], ["Ga", 0.6667, 0.1667, 0.1695], ["Ga", 0.8333, 0.5, 0.1695], ["Ga", 0.0, 0.8333, 0.1695], ["Ga", 1.0, 0.3333, 0.1695], ["N", 0.0, 0.5, 0.1834], ["N", 0.1667, 0.8333, 0.1834], ["N", 0.0, 0.0, 0.1834], ["N", 0.1667, 0.3333, 0.1834], ["N", 0.3333, 0.6667, 0.1834], ["N", 0.3333, 0.1667, 0.1834], ["N", 0.5, 0.5, 0.1834], ["N", 0.6667, 0.8333, 0.1834], ["N", 0.5, 0.0, 0.1834], ["N", 0.6667, 0.3333, 0.1834], ["N", 0.8333, 0.6667, 0.1834], ["N", 0.8333, 0.1667, 0.1834], ["Ga", 0.0, 0.5, 0.226], ["Ga", 0.1667, 0.8333, 0.226], ["Ga", 0.0, 0.0, 0.226], ["Ga", 0.1667, 0.3333, 0.226], ["Ga", 0.3333, 0.6667, 0.226], ["Ga", 0.3333, 0.1667, 0.226], ["Ga", 0.5, 0.5, 0.226], ["Ga", 0.6667, 0.8333, 0.226], ["Ga", 0.5, 0.0, 0.226], ["Ga", 0.6667, 0.3333, 0.226], ["Ga", 0.8333, 0.6667, 0.226], ["Ga", 0.8333, 0.1667, 0.226], ["N", 0.1667, 0.6667, 0.2399], ["N", 0.3333, 1.0, 0.2399], ["N", 0.1667, 0.1667, 0.2399], ["N", 0.3333, 0.5, 0.2399], ["N", 0.5, 0.8333, 0.2399], ["N", 0.5, 0.3333, 0.2399], ["N", 0.6667, 0.6667, 0.2399], ["N", 0.8333, 1.0, 0.2399], ["N", 0.6667, 0.1667, 0.2399], ["N", 0.8333, 0.5, 0.2399], ["N", 0.0, 0.8333, 0.2399], ["N", 1.0, 0.3333, 0.2399], ["H", 0.3333, 1.0, 0.2621], ["H", 0.1667, 0.1667, 0.2621], ["H", 0.3333, 0.5, 0.2621], ["H", 0.5, 0.8333, 0.2621], ["H", 0.6667, 0.6667, 0.2621], ["H", 0.6667, 0.1667, 0.2621], ["H", 0.8333, 0.5, 0.2621], ["H", 0.0, 0.8333, 0.2621], ["H", 1.0, 0.3333, 0.2621], ["O", 0.0017, 0.9499, 0.8061], ["Ho", 0.4842, 0.8227, 0.9317], ["O", 0.4751, 0.9938, 0.9584], ["O", 0.9586, 0.9749, 0.6505], ["Ta", 0.895, 0.5522, 0.9372], ["O", 0.3643, 0.5483, 0.8397], ["O", 0.7542, 0.5471, 0.9102], ["Ho", 0.7622, 0.1707, 0.7359], ["O", 0.3365, 0.6772, 0.6518], ["O", 0.2342, 0.2753, 0.707], ["O", 0.2763, 0.9837, 0.8019], ["O", 0.8478, 0.8967, 0.6983], ["Ho", 0.4838, 0.3608, 0.827], ["O", 0.0112, 0.5043, 0.9616], ["Ta", 0.9219, 0.2848, 0.8848], ["O", 0.73, 0.1372, 0.8144], ["O", 0.881, 0.5374, 0.7664], ["Ho", 0.9207, 0.659, 0.8726], ["O", 0.4589, 0.6582, 0.7715], ["O", 0.6532, 0.8625, 0.6505], ["O", 0.1256, 0.7955, 0.8528], ["O", 0.886, 0.9244, 0.9062], ["Ho", 0.8209, 0.3645, 0.8121], ["Ta", 0.7943, 0.6028, 0.7408], ["O", 0.1385, 0.5261, 0.7965], ["O", 0.5838, 0.7768, 0.8536], ["O", 0.3429, 0.6235, 0.9008], ["Ho", 0.8662, 0.0665, 0.801], ["O", 0.6271, 0.2911, 0.647], ["O", 0.4371, 0.1242, 0.7304], ["O", 0.9265, 0.169, 0.7016], ["Ho", 0.8182, 0.7303, 0.8092], ["O", 0.1865, 0.0794, 0.756], ["O", 0.975, 0.3655, 0.8446], ["O", 0.619, 0.7318, 0.905], ["Ta", 0.4615, 0.8193, 0.677], ["O", 0.369, 0.9321, 0.9046], ["O", 0.5102, 0.1892, 0.912], ["O", 0.0988, 0.4815, 0.7236], ["O", 0.805, 0.7554, 0.7586], ["Ho", 0.1592, 0.3586, 0.8359], ["O", 0.3568, 0.2905, 0.7884], ["O", 0.9589, 0.4513, 0.9053], ["O", 0.6886, 0.8453, 0.8002], ["O", 0.5817, 0.9955, 0.7593], ["O", 0.8271, 0.673, 0.6501], ["Ho", 0.2437, 0.004, 0.8666], ["Ho", 0.77, 0.4634, 0.6719], ["O", 0.1933, 0.8949, 0.9618], ["Ho", 0.6311, 0.8317, 0.7459], ["O", 0.1134, 0.8368, 0.6507], ["Ho", 0.7731, 0.7743, 0.9416], ["Ta", 0.4718, 0.6099, 0.8775], ["O", 0.6526, 0.0096, 0.696], ["O", 0.511, 0.7347, 0.7058], ["O", 0.2106, 0.0622, 0.9107], ["Ta", 0.0542, 0.5164, 0.7601], ["Ta", 0.8009, 0.0119, 0.6738], ["O", 0.4818, 0.4471, 0.8817], ["Ho", 0.2554, 0.9203, 0.7349], ["Ho", 0.0402, 0.3711, 0.6798], ["O", 0.3753, 0.1939, 0.9595], ["Ta", 0.3279, 0.0242, 0.9372], ["O", 0.9627, 0.4788, 0.6523], ["Ho", 0.4003, 0.2909, 0.7402], ["Ho", 0.164, 0.4903, 0.9311], ["O", 0.3189, 0.164, 0.6509], ["Ho", 0.5211, 0.1419, 0.6842], ["Ta", 0.7662, 0.9044, 0.8754], ["O", 0.6104, 0.4824, 0.7422], ["O", 0.0232, 0.7059, 0.9163], ["O", 0.8768, 0.6533, 0.7035], ["O", 0.8723, 0.0811, 0.8589], ["O", 0.4911, 0.9834, 0.6501], ["O", 0.1809, 0.3373, 0.6516], ["O", 0.2551, 0.1809, 0.8398], ["O", 0.1449, 0.7233, 0.762], ["O", 0.3587, 0.8796, 0.699], ["Ho", 0.0538, 0.127, 0.9272], ["O", 0.41, 0.8127, 0.8146], ["O", 0.0961, 0.922, 0.7059], ["Ta", 0.3445, 0.3226, 0.6708], ["O", 0.0901, 0.2155, 0.8001], ["O", 0.5927, 0.5813, 0.8155], ["O", 0.6301, 0.9713, 0.894], ["O", 0.862, 0.1696, 0.6485], ["Ta", 0.9719, 0.83, 0.6735], ["Ta", 0.5636, 0.096, 0.8852], ["O", 0.651, 0.8532, 0.9618], ["O", 0.1187, 0.3295, 0.8874], ["O", 0.9602, 0.9775, 0.9616], ["O", 0.4699, 0.4818, 0.6494], ["O", 0.7117, 0.3852, 0.9574], ["O", 0.8713, 0.5784, 0.8284], ["O", 0.7448, 0.3074, 0.7035], ["O", 0.4597, 0.0731, 0.8518], ["O", 0.9058, 0.3254, 0.7691], ["O", 0.8503, 0.0354, 0.7534], ["Ho", 0.5472, 0.393, 0.929], ["O", 0.494, 0.3365, 0.6934], ["Ta", 0.1886, 0.1046, 0.7983], ["Ta", 0.5033, 0.701, 0.8096], ["Ho", 0.1919, 0.7508, 0.8111], ["O", 0.3187, 0.6619, 0.959], ["O", 0.8871, 0.176, 0.9178], ["O", 0.5999, 0.2846, 0.8062], ["O", 0.7315, 0.2538, 0.874], ["Ho", 0.0273, 0.0683, 0.7258], ["O", 0.8329, 0.793, 0.8562], ["Ho", 0.5205, 0.051, 0.8011], ["O", 0.8729, 0.6711, 0.9649], ["O", 0.5502, 0.5446, 0.9585], ["O", 0.1567, 0.3204, 0.9568]]}, "structure_after_r2scan": {"lattice_angstrom": [[9.567, 5.524, 0.0], [-9.567, 5.524, 0.0], [0.0, 0.0, 45.963]], "sites_fractional": [["Ga", 0.9954, 0.4995, 0.6123], ["Ga", 0.1603, 0.8345, 0.6118], ["Ga", 0.9947, 0.9998, 0.6099], ["Ga", 0.1661, 0.3358, 0.6113], ["Ga", 0.3308, 0.6679, 0.6115], ["Ga", 0.3304, 0.1656, 0.6099], ["Ga", 0.495, 0.5003, 0.6099], ["Ga", 0.6618, 0.8361, 0.6105], ["Ga", 0.499, 0.9996, 0.6111], ["Ga", 0.658, 0.3276, 0.6087], ["Ga", 0.8299, 0.6692, 0.6098], ["Ga", 0.8341, 0.1698, 0.6091], ["N", 0.1622, 0.6678, 0.5983], ["N", 0.33, 0.9986, 0.5975], ["N", 0.1627, 0.1667, 0.5971], ["N", 0.3292, 0.5023, 0.5963], ["N", 0.4958, 0.8327, 0.5962], ["N", 0.4939, 0.333, 0.5955], ["N", 0.6625, 0.6689, 0.5972], ["N", 0.8296, 0.0001, 0.596], ["N", 0.6653, 0.1644, 0.5958], ["N", 0.829, 0.4998, 0.5971], ["N", 0.9963, 0.8347, 0.5958], ["N", 0.0012, 0.3375, 0.5967], ["Ga", 0.1661, 0.6668, 0.555], ["Ga", 0.3329, 0.9995, 0.5545], ["Ga", 0.1661, 0.167, 0.5543], ["Ga", 0.3325, 0.5005, 0.5542], ["Ga", 0.4993, 0.8332, 0.5541], ["Ga", 0.4991, 0.3334, 0.5536], ["Ga", 0.6661, 0.6672, 0.5543], ["Ga", 0.8327, 0.9997, 0.5538], ["Ga", 0.6663, 0.1658, 0.5538], ["Ga", 0.8333, 0.5001, 0.5544], ["Ga", 0.9999, 0.8337, 0.5538], ["Ga", 0.0008, 0.3345, 0.5543], ["N", 0.0, 0.5, 0.54], ["N", 0.1667, 0.8333, 0.54], ["N", 0.0, 0.0, 0.54], ["N", 0.1667, 0.3333, 0.54], ["N", 0.3333, 0.6667, 0.54], ["N", 0.3333, 0.1667, 0.54], ["N", 0.5, 0.5, 0.54], ["N", 0.6667, 0.8333, 0.54], ["N", 0.5, 0.0, 0.54], ["N", 0.6667, 0.3333, 0.54], ["N", 0.8333, 0.6667, 0.54], ["N", 0.8333, 0.1667, 0.54], ["Ga", 0.0, 0.5, 0.4974], ["Ga", 0.1667, 0.8333, 0.4974], ["Ga", 0.0, 0.0, 0.4974], ["Ga", 0.1667, 0.3333, 0.4974], ["Ga", 0.3333, 0.6667, 0.4974], ["Ga", 0.3333, 0.1667, 0.4974], ["Ga", 0.5, 0.5, 0.4974], ["Ga", 0.6667, 0.8333, 0.4974], ["Ga", 0.5, 0.0, 0.4974], ["Ga", 0.6667, 0.3333, 0.4974], ["Ga", 0.8333, 0.6667, 0.4974], ["Ga", 0.8333, 0.1667, 0.4974], ["N", 0.1667, 0.6667, 0.4835], ["N", 0.3333, 1.0, 0.4835], ["N", 0.1667, 0.1667, 0.4835], ["N", 0.3333, 0.5, 0.4835], ["N", 0.5, 0.8333, 0.4835], ["N", 0.5, 0.3333, 0.4835], ["N", 0.6667, 0.6667, 0.4835], ["N", 0.8333, 1.0, 0.4835], ["N", 0.6667, 0.1667, 0.4835], ["N", 0.8333, 0.5, 0.4835], ["N", 0.0, 0.8333, 0.4835], ["N", 1.0, 0.3333, 0.4835], ["Ga", 0.1667, 0.6667, 0.4409], ["Ga", 0.3333, 1.0, 0.4409], ["Ga", 0.1667, 0.1667, 0.4409], ["Ga", 0.3333, 0.5, 0.4409], ["Ga", 0.5, 0.8333, 0.4409], ["Ga", 0.5, 0.3333, 0.4409], ["Ga", 0.6667, 0.6667, 0.4409], ["Ga", 0.8333, 1.0, 0.4409], ["Ga", 0.6667, 0.1667, 0.4409], ["Ga", 0.8333, 0.5, 0.4409], ["Ga", 0.0, 0.8333, 0.4409], ["Ga", 1.0, 0.3333, 0.4409], ["N", 0.0, 0.5, 0.427], ["N", 0.1667, 0.8333, 0.427], ["N", 0.0, 0.0, 0.427], ["N", 0.1667, 0.3333, 0.427], ["N", 0.3333, 0.6667, 0.427], ["N", 0.3333, 0.1667, 0.427], ["N", 0.5, 0.5, 0.427], ["N", 0.6667, 0.8333, 0.427], ["N", 0.5, 0.0, 0.427], ["N", 0.6667, 0.3333, 0.427], ["N", 0.8333, 0.6667, 0.427], ["N", 0.8333, 0.1667, 0.427], ["Ga", 0.0, 0.5, 0.3844], ["Ga", 0.1667, 0.8333, 0.3844], ["Ga", 0.0, 0.0, 0.3844], ["Ga", 0.1667, 0.3333, 0.3844], ["Ga", 0.3333, 0.6667, 0.3844], ["Ga", 0.3333, 0.1667, 0.3844], ["Ga", 0.5, 0.5, 0.3844], ["Ga", 0.6667, 0.8333, 0.3844], ["Ga", 0.5, 0.0, 0.3844], ["Ga", 0.6667, 0.3333, 0.3844], ["Ga", 0.8333, 0.6667, 0.3844], ["Ga", 0.8333, 0.1667, 0.3844], ["N", 0.1667, 0.6667, 0.3705], ["N", 0.3333, 1.0, 0.3705], ["N", 0.1667, 0.1667, 0.3705], ["N", 0.3333, 0.5, 0.3705], ["N", 0.5, 0.8333, 0.3705], ["N", 0.5, 0.3333, 0.3705], ["N", 0.6667, 0.6667, 0.3705], ["N", 0.8333, 1.0, 0.3705], ["N", 0.6667, 0.1667, 0.3705], ["N", 0.8333, 0.5, 0.3705], ["N", 0.0, 0.8333, 0.3705], ["N", 1.0, 0.3333, 0.3705], ["H", 0.3333, 1.0, 0.3483], ["H", 0.1667, 0.1667, 0.3483], ["H", 0.3333, 0.5, 0.3483], ["H", 0.5, 0.8333, 0.3483], ["H", 0.6667, 0.6667, 0.3483], ["H", 0.6667, 0.1667, 0.3483], ["H", 0.8333, 0.5, 0.3483], ["H", 0.0, 0.8333, 0.3483], ["H", 1.0, 0.3333, 0.3483], ["Ga", 0.0062, 0.5004, 0.0028], ["Ga", 0.1707, 0.8366, 0.0005], ["Ga", 0.9983, 0.9929, 0.9998], ["Ga", 0.1693, 0.3267, 0.9968], ["Ga", 0.332, 0.662, 0.9986], ["Ga", 0.3418, 0.1701, 0.9995], ["Ga", 0.5102, 0.5057, 0.9969], ["Ga", 0.6655, 0.8346, 0.0005], ["Ga", 0.4983, 0.9953, 0.9987], ["Ga", 0.6741, 0.3375, 0.9968], ["Ga", 0.8439, 0.6629, 0.0027], ["Ga", 0.8363, 0.1668, 0.0067], ["N", 0.1713, 0.67, 0.0143], ["N", 0.3388, 0.0034, 0.0144], ["N", 0.169, 0.1624, 0.0125], ["N", 0.3361, 0.4953, 0.012], ["N", 0.4973, 0.8303, 0.014], ["N", 0.5083, 0.3377, 0.0127], ["N", 0.676, 0.6707, 0.0135], ["N", 0.8343, 0.9996, 0.0148], ["N", 0.6669, 0.166, 0.0121], ["N", 0.8365, 0.4938, 0.0154], ["N", 0.0051, 0.8331, 0.0153], ["N", 0.0066, 0.3312, 0.0143], ["Ga", 0.1685, 0.6685, 0.0565], ["Ga", 0.334, 0.0008, 0.0563], ["Ga", 0.1674, 0.1664, 0.0555], ["Ga", 0.3341, 0.4992, 0.0551], ["Ga", 0.4988, 0.8328, 0.0561], ["Ga", 0.5014, 0.3347, 0.0554], ["Ga", 0.6672, 0.6666, 0.056], ["Ga", 0.8334, 0.9982, 0.0573], ["Ga", 0.6644, 0.1668, 0.0562], ["Ga", 0.8328, 0.4986, 0.0571], ["Ga", 0.0011, 0.8336, 0.057], ["Ga", 0.0029, 0.3343, 0.0572], ["N", 0.0, 0.5, 0.0704], ["N", 0.1667, 0.8333, 0.0704], ["N", 0.0, 0.0, 0.0704], ["N", 0.1667, 0.3333, 0.0704], ["N", 0.3333, 0.6667, 0.0704], ["N", 0.3333, 0.1667, 0.0704], ["N", 0.5, 0.5, 0.0704], ["N", 0.6667, 0.8333, 0.0704], ["N", 0.5, 0.0, 0.0704], ["N", 0.6667, 0.3333, 0.0704], ["N", 0.8333, 0.6667, 0.0704], ["N", 0.8333, 0.1667, 0.0704], ["Ga", 0.0, 0.5, 0.113], ["Ga", 0.1667, 0.8333, 0.113], ["Ga", 0.0, 0.0, 0.113], ["Ga", 0.1667, 0.3333, 0.113], ["Ga", 0.3333, 0.6667, 0.113], ["Ga", 0.3333, 0.1667, 0.113], ["Ga", 0.5, 0.5, 0.113], ["Ga", 0.6667, 0.8333, 0.113], ["Ga", 0.5, 0.0, 0.113], ["Ga", 0.6667, 0.3333, 0.113], ["Ga", 0.8333, 0.6667, 0.113], ["Ga", 0.8333, 0.1667, 0.113], ["N", 0.1667, 0.6667, 0.1269], ["N", 0.3333, 1.0, 0.1269], ["N", 0.1667, 0.1667, 0.1269], ["N", 0.3333, 0.5, 0.1269], ["N", 0.5, 0.8333, 0.1269], ["N", 0.5, 0.3333, 0.1269], ["N", 0.6667, 0.6667, 0.1269], ["N", 0.8333, 1.0, 0.1269], ["N", 0.6667, 0.1667, 0.1269], ["N", 0.8333, 0.5, 0.1269], ["N", 0.0, 0.8333, 0.1269], ["N", 1.0, 0.3333, 0.1269], ["Ga", 0.1667, 0.6667, 0.1695], ["Ga", 0.3333, 1.0, 0.1695], ["Ga", 0.1667, 0.1667, 0.1695], ["Ga", 0.3333, 0.5, 0.1695], ["Ga", 0.5, 0.8333, 0.1695], ["Ga", 0.5, 0.3333, 0.1695], ["Ga", 0.6667, 0.6667, 0.1695], ["Ga", 0.8333, 1.0, 0.1695], ["Ga", 0.6667, 0.1667, 0.1695], ["Ga", 0.8333, 0.5, 0.1695], ["Ga", 0.0, 0.8333, 0.1695], ["Ga", 1.0, 0.3333, 0.1695], ["N", 0.0, 0.5, 0.1834], ["N", 0.1667, 0.8333, 0.1834], ["N", 0.0, 0.0, 0.1834], ["N", 0.1667, 0.3333, 0.1834], ["N", 0.3333, 0.6667, 0.1834], ["N", 0.3333, 0.1667, 0.1834], ["N", 0.5, 0.5, 0.1834], ["N", 0.6667, 0.8333, 0.1834], ["N", 0.5, 0.0, 0.1834], ["N", 0.6667, 0.3333, 0.1834], ["N", 0.8333, 0.6667, 0.1834], ["N", 0.8333, 0.1667, 0.1834], ["Ga", 0.0, 0.5, 0.226], ["Ga", 0.1667, 0.8333, 0.226], ["Ga", 0.0, 0.0, 0.226], ["Ga", 0.1667, 0.3333, 0.226], ["Ga", 0.3333, 0.6667, 0.226], ["Ga", 0.3333, 0.1667, 0.226], ["Ga", 0.5, 0.5, 0.226], ["Ga", 0.6667, 0.8333, 0.226], ["Ga", 0.5, 0.0, 0.226], ["Ga", 0.6667, 0.3333, 0.226], ["Ga", 0.8333, 0.6667, 0.226], ["Ga", 0.8333, 0.1667, 0.226], ["N", 0.1667, 0.6667, 0.2399], ["N", 0.3333, 1.0, 0.2399], ["N", 0.1667, 0.1667, 0.2399], ["N", 0.3333, 0.5, 0.2399], ["N", 0.5, 0.8333, 0.2399], ["N", 0.5, 0.3333, 0.2399], ["N", 0.6667, 0.6667, 0.2399], ["N", 0.8333, 1.0, 0.2399], ["N", 0.6667, 0.1667, 0.2399], ["N", 0.8333, 0.5, 0.2399], ["N", 0.0, 0.8333, 0.2399], ["N", 1.0, 0.3333, 0.2399], ["H", 0.3333, 1.0, 0.2621], ["H", 0.1667, 0.1667, 0.2621], ["H", 0.3333, 0.5, 0.2621], ["H", 0.5, 0.8333, 0.2621], ["H", 0.6667, 0.6667, 0.2621], ["H", 0.6667, 0.1667, 0.2621], ["H", 0.8333, 0.5, 0.2621], ["H", 0.0, 0.8333, 0.2621], ["H", 1.0, 0.3333, 0.2621], ["O", 0.015, 0.9424, 0.8025], ["Ho", 0.4828, 0.8039, 0.932], ["O", 0.4764, 0.9804, 0.9585], ["O", 0.9608, 0.9773, 0.6504], ["Ta", 0.894, 0.5202, 0.9365], ["O", 0.3701, 0.5379, 0.8399], ["O", 0.761, 0.5415, 0.9112], ["Ho", 0.7717, 0.1831, 0.738], ["O", 0.3447, 0.6852, 0.6515], ["O", 0.2351, 0.2784, 0.7073], ["O", 0.2947, 0.9943, 0.8031], ["O", 0.856, 0.9047, 0.6985], ["Ho", 0.4997, 0.3662, 0.8269], ["O", 0.0157, 0.4921, 0.9635], ["Ta", 0.9159, 0.242, 0.8849], ["O", 0.7561, 0.1462, 0.8115], ["O", 0.9064, 0.6086, 0.7697], ["Ho", 0.9276, 0.6846, 0.8744], ["O", 0.4626, 0.6654, 0.7718], ["O", 0.6585, 0.8679, 0.6509], ["O", 0.1276, 0.8046, 0.8519], ["O", 0.9028, 0.8688, 0.9038], ["Ho", 0.8427, 0.3697, 0.8163], ["Ta", 0.7928, 0.6179, 0.7404], ["O", 0.1064, 0.5311, 0.7984], ["O", 0.5936, 0.7686, 0.8547], ["O", 0.3439, 0.606, 0.9012], ["Ho", 0.8789, 0.0557, 0.803], ["O", 0.6361, 0.3056, 0.6476], ["O", 0.4431, 0.1311, 0.729], ["O", 0.9308, 0.1737, 0.7024], ["Ho", 0.8264, 0.7216, 0.8081], ["O", 0.1959, 0.0872, 0.7555], ["O", 0.9888, 0.3475, 0.8492], ["O", 0.6246, 0.7213, 0.906], ["Ta", 0.4671, 0.8261, 0.6773], ["O", 0.3698, 0.9145, 0.9057], ["O", 0.5019, 0.174, 0.9105], ["O", 0.0866, 0.4836, 0.7253], ["O", 0.7806, 0.7624, 0.7557], ["Ho", 0.1757, 0.3346, 0.8428], ["O", 0.3736, 0.2874, 0.7885], ["O", 0.93, 0.3709, 0.9144], ["O", 0.694, 0.8458, 0.8005], ["O", 0.5863, 0.008, 0.7595], ["O", 0.8318, 0.6749, 0.6502], ["Ho", 0.2571, 0.0088, 0.8657], ["Ho", 0.7901, 0.47, 0.6722], ["O", 0.1916, 0.8782, 0.9612], ["Ho", 0.6275, 0.8418, 0.7464], ["O", 0.1163, 0.8402, 0.6508], ["Ho", 0.7725, 0.7504, 0.9418], ["Ta", 0.479, 0.6032, 0.8777], ["O", 0.6567, 0.014, 0.697], ["O", 0.5161, 0.7409, 0.706], ["O", 0.2089, 0.041, 0.9104], ["Ta", 0.0468, 0.5392, 0.7605], ["Ta", 0.8048, 0.018, 0.6745], ["O", 0.4905, 0.4402, 0.8813], ["Ho", 0.2643, 0.9298, 0.7338], ["Ho", 0.0481, 0.3741, 0.6815], ["O", 0.373, 0.1811, 0.959], ["Ta", 0.3293, 0.0093, 0.9374], ["O", 0.9749, 0.4811, 0.6526], ["Ho", 0.4057, 0.2943, 0.7397], ["Ho", 0.1606, 0.4738, 0.931], ["O", 0.3236, 0.1698, 0.6507], ["Ho", 0.5359, 0.1553, 0.6845], ["Ta", 0.7784, 0.899, 0.8783], ["O", 0.6222, 0.468, 0.7442], ["O", 0.0359, 0.6415, 0.9121], ["O", 0.881, 0.6582, 0.7033], ["O", 0.877, 0.0656, 0.8558], ["O", 0.5013, 0.9938, 0.6507], ["O", 0.1824, 0.3406, 0.6519], ["O", 0.269, 0.1854, 0.8411], ["O", 0.1735, 0.743, 0.7624], ["O", 0.3595, 0.8805, 0.6988], ["Ho", 0.0591, 0.102, 0.9273], ["O", 0.4198, 0.8132, 0.8157], ["O", 0.0993, 0.9259, 0.7063], ["Ta", 0.3482, 0.3265, 0.671], ["O", 0.1027, 0.2142, 0.8037], ["O", 0.6011, 0.5801, 0.8133], ["O", 0.6175, 0.9436, 0.8935], ["O", 0.8669, 0.1735, 0.6488], ["Ta", 0.9753, 0.834, 0.6738], ["Ta", 0.5575, 0.0723, 0.8858], ["O", 0.6506, 0.8351, 0.9612], ["O", 0.1156, 0.295, 0.8926], ["O", 0.9548, 0.9568, 0.9616], ["O", 0.47, 0.4846, 0.6492], ["O", 0.7071, 0.3629, 0.957], ["O", 0.8593, 0.57, 0.8342], ["O", 0.7521, 0.3064, 0.7023], ["O", 0.4625, 0.0484, 0.8517], ["O", 0.8754, 0.3632, 0.7676], ["O", 0.862, 0.0525, 0.755], ["Ho", 0.552, 0.3808, 0.9278], ["O", 0.497, 0.3424, 0.6938], ["Ta", 0.2014, 0.1052, 0.7975], ["Ta", 0.5124, 0.7006, 0.8099], ["Ho", 0.2079, 0.7624, 0.8114], ["O", 0.3176, 0.6454, 0.959], ["O", 0.8656, 0.0783, 0.9089], ["O", 0.6176, 0.2826, 0.8124], ["O", 0.733, 0.2221, 0.875], ["Ho", 0.0304, 0.0728, 0.7262], ["O", 0.8381, 0.8025, 0.8522], ["Ho", 0.5401, 0.0573, 0.8027], ["O", 0.8813, 0.6526, 0.9634], ["O", 0.5547, 0.5286, 0.9582], ["O", 0.1439, 0.2991, 0.9568]]}, "definitions": "The barrier for holes is the channel's valence edge less the insulator's, and that for electrons is the insulator's conduction edge less the channel's. By our own rule, the glass's valence edge passes over one filled level for every 20 anions, which in oxides usually puts it 0.2 to 0.7 eV under the highest, and with nitrogen can put it further. Its conduction edge passes over up to as many empty levels that are spread over fewer than ten atoms.", "run_times": ["r²SCAN and HSE06 on the channel's crystal in our DFT code (4 atoms): 11 s on 16 vCPUs (Intel Xeon).", "melt, quench and vibrations of the glass with PET-MAD, 6 runs (99 atoms): 1,888 to 2,299 s each on 4 vCPUs (AMD EPYC).", "r²SCAN relaxation of the glass in our DFT code, 6 runs (99 atoms): 182 to 586 s each on 16 vCPUs (Intel Xeon).", "levels of the glass in our DFT code, once with HSE06 and twice with dielectric-dependent PBE0, 6 runs (99 atoms): 315 to 493 s each on 16 vCPUs (Intel Xeon).", "melt and quench of the insulator on the channel with PET-MAD, 10 runs (281 atoms): 806 to 1,570 s each on 16 vCPUs (AMD EPYC, Intel Xeon).", "r²SCAN relaxation of the stack in our DFT code, 10 runs (371 atoms): 533 to 1,137 s each on 16 vCPUs (Intel Xeon)."]}